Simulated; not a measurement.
{"formula": "Ba4Sn3O10", "space_group": "I4/mmm", "property": "core-level shift in X-ray photoemission", "of": {"line": "Ba 3d", "reference": "barium, in space group 229"}, "method": {"name": "r²SCAN without spin–orbit coupling, with a core electron taken out of one atom in a supercell of 153 atoms, and the valence electrons relaxed (ΔSCF). Our own script subtracts the reference crystal's result", "program": "VASP 6.6.1, with our DFT code and pydefect 0.10.1 for a charged supercell's images", "known_error": "In our tests on 16 lines of oxides with a gap, 11 shifts were 0.4 to 1.5 eV above the measured ones, by 1.1 on average, and the others, which were Ti's and those of the narrow-gap Bi₂O₂Se, were up to 0.8 below them."}, "notes": ["The hole leaves the supercell charged. The screening part includes a correction of +0.37 eV for its periodic images, with the electrons' permittivity of 4.2 that our DFT code gives in r²SCAN.", "Counted from the valence band's top, as the known error's measurements of such crystals are too, a shift tells as much of that top as of the atom's charge. Counted from the Fermi level, as most spectra are, the line would lie higher by up to that top's real distance from the conduction band. The top is r²SCAN's, whose error differs between kinds of state, so a small shift between two crystals with unlike tops may be the functional's.", "The sites of Ba are numbered as the structure lists them, and a value without a site is the mean over its atoms.", "A positive shift is a higher binding energy than the reference's. The initial-state part is from the level's depth in the ground state, and the screening part is positive where the hole is screened less well than in the reference. Satellites, vibrations and surfaces are left out.", "The level's depth is from the crystal's own cell, and the screening part from two runs of the supercell with the same settings, with the hole and without. There the hole's atom is a species of its own, and the others may have softer PAW files.", "The reference was calculated at its measured structure.", "The remaining notes are on the crystal's structure and ground state.", "The gap of an oxide of Zn, Cd, In or tetravalent Sn in r²SCAN is often half the real one."], "values": {"binding_energy_from_the_valence_band_top_eV": 777.81, "binding_energy_shift_eV": -2.69, "initial_state_part_eV": -4.55, "screening_part_eV": 1.86, "binding_energy_from_the_valence_band_top_by_site_eV": {"Ba1": 777.89, "Ba2": 777.72}, "binding_energy_shift_by_site_eV": {"Ba1": -2.61, "Ba2": -2.78}, "initial_state_part_by_site_eV": {"Ba1": -4.42, "Ba2": -4.68}, "screening_part_by_site_eV": {"Ba1": 1.81, "Ba2": 1.9}, "counted_from": "the valence band's top", "reference_counted_from": "the Fermi level"}, "structure": {"cell": {"a": 4.143, "c": 29.83}, "sites": [["Ba", "4e", 0, 0, 0.2969], ["Ba", "4e", 0, 0, 0.4313], ["Sn", "2a", 0, 0, 0], ["Sn", "4e", 0, 0, 0.1387], ["O", "4c", 0, 0.5, 0], ["O", "4e", 0, 0, 0.0692], ["O", "4e", 0, 0, 0.2078], ["O", "8g", 0, 0.5, 0.1379]], "relaxed_in": "r²SCAN", "starting_structure": "a calculated one from the Alexandria database"}, "ground_state": {"method": "r²SCAN", "program": "our DFT code", "energy_above_hull_meV_per_atom": 0, "magnetic_order": "none"}, "run_times": {"this_property": ["Our DFT code, r²SCAN DFPT permittivity and Born charges with their ground state (17 atoms, 81 k-points, further k-points of its own for the field's response): 11 s on 16 vCPUs (AMD EPYC).", "pydefect, image-charge correction: 1 s on 4 vCPUs (Intel Xeon).", "Its runs, timed or not, include those on its reference."]}}